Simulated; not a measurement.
{"formula": "Ag3Sc(AsO4)2", "space_group": "C2/m", "property": "phonon spectrum", "method": {"name": "harmonic phonons by finite displacements in r²SCAN", "program": "Our DFT code for the forces and phonopy 4.13 for the interpolation, with our own scripts for the force constants and sums", "known_error": "In our tests of r²SCAN, 11 of 136 crystals with a measured structure had an imaginary mode, and in 7 crystals whose lowest mode was at 20i to 73i cm⁻¹, VASP's lay within 9 cm⁻¹ of it."}, "notes": ["The force constants are from frozen waves at 6 distinct wavevectors, on a superlattice that is at least 10 Å across.", "The LO–TO splitting is from Born charges and ε∞ found by perturbation theory in our DFT code with r²SCAN.", "The optical frequencies at Γ are without the shift of the longitudinal modes.", "The zone's boundary is listed only where a wave doubles the cell.", "The dispersion's lines are in the reciprocal axes of the conventional cell, and run from Γ up to the wave that doubles the primitive cell. A point with * is interpolated, which is least sure for the lowest branches, and can make a real mode imaginary. At ζ = 0 the longitudinal modes have their shift for that direction.", "A negative frequency is an imaginary one.", "Wavevectors q are in the reciprocal axes of the conventional cell.", "The remaining notes are on the crystal's structure and ground state.", "r²SCAN puts Cu's and Ag's filled d levels too high, so such a compound's gap is typically 0.8 to 1.5 eV too narrow, and can close."], "caution": "Some of these results are doubtful; see the notes after them.", "structure": {"cell": {"a": 9.068, "b": 5.736, "c": 7.207, "beta": 94.28}, "sites": [["Ag", "2a", 0, 0, 0], ["Ag", "4i", 0.3265, 0, 0.8006], ["Sc", "2c", 0, 0, 0.5], ["As", "4i", 0.3407, 0, 0.2904], ["O", "4i", 0.2281, 0, 0.4659], ["O", "4i", 0.2403, 0, 0.0852], ["O", "8j", 0.0442, 0.2647, 0.7003]], "relaxed_in": "r²SCAN", "starting_structure": "a calculated one, made by putting other elements into a structure from the Materials Project or the Crystallography Open Database and relaxing it with the learned potential PET-OMat"}, "values": {"has_imaginary_modes": true, "most_imaginary_frequency_cm-1": -66, "most_imaginary_at": "q = (1, 0, 0)", "highest_frequency_cm-1": 892, "optical_frequencies_at_gamma_cm-1": [-21, 43, 43, 47, 58, 67, 74, 76, 93, 121, 147, 162, 180, 180, 191, 227, 227, 249, 263, 300, 313, 316, 336, 354, 356, 365, 382, 399, 412, 451, 456, 744, 756, 788, 799, 815, 840, 846, 854], "highest_longitudinal_frequency_at_gamma_cm-1": 889, "frequencies_at_zone_boundary_cm-1": {"q = (1, 0, 0)": [-66, 11, 41, 41, 42, 47, 51, 66, 79, 88, 89, 113, 155, 160, 167, 174, 192, 195, 207, 213, 248, 252, 271, 300, 320, 334, 358, 373, 376, 389, 408, 436, 461, 476, 747, 757, 807, 816, 820, 836, 846, 890], "q = (0, 0, 1/2)": [-44, 28, 28, 38, 45, 57, 66, 73, 75, 76, 107, 113, 117, 130, 132, 179, 194, 208, 209, 215, 258, 260, 314, 315, 329, 333, 342, 365, 376, 382, 399, 410, 462, 496, 744, 756, 786, 801, 837, 847, 869, 871], "q = (1, 0, 1/2)": [12, 32, 36, 48, 50, 54, 57, 65, 70, 86, 94, 115, 121, 159, 161, 166, 190, 199, 208, 208, 245, 247, 278, 300, 302, 343, 346, 373, 386, 389, 412, 434, 445, 493, 746, 757, 805, 814, 826, 842, 846, 881], "q = (1/2, 1/2, 0)": [17, 31, 40, 44, 45, 46, 73, 73, 75, 86, 118, 125, 136, 150, 172, 180, 197, 199, 225, 227, 245, 256, 262, 305, 331, 345, 356, 372, 376, 390, 400, 440, 441, 466, 761, 784, 784, 817, 818, 835, 846, 882], "q = (1/2, 1/2, 1/2)": [22, 43, 43, 52, 57, 58, 66, 79, 89, 90, 109, 125, 133, 152, 163, 178, 198, 201, 221, 224, 233, 255, 257, 303, 335, 341, 342, 378, 386, 386, 408, 434, 449, 463, 761, 785, 786, 805, 823, 840, 848, 880]}, "dispersion_cm-1": {"(ζ, 0, 0)": {"ζ = 0": [-21, 0, 0, 0, 43, 43, 47, 61, 67, 74, 77, 93, 124, 147, 162, 180, 180, 191, 227, 230, 249, 294, 304, 313, 316, 336, 356, 365, 382, 384, 399, 450, 456, 463, 744, 756, 799, 809, 828, 840, 854, 886], "ζ = 1/2*": [-51, 25, 28, 33, 42, 44, 59, 62, 69, 81, 95, 116, 123, 135, 156, 186, 187, 195, 219, 227, 249, 254, 287, 308, 334, 342, 359, 369, 373, 386, 395, 444, 461, 472, 745, 757, 802, 812, 827, 838, 845, 892], "ζ = 1": [-66, 11, 41, 41, 42, 47, 51, 66, 79, 88, 89, 113, 155, 160, 167, 174, 192, 195, 207, 213, 248, 252, 271, 300, 320, 334, 358, 373, 376, 389, 408, 436, 461, 476, 747, 757, 807, 816, 820, 836, 846, 890]}, "(0, ζ, 0)": {"ζ = 0": [0, 0, 0, 19, 43, 43, 58, 64, 67, 74, 76, 93, 121, 147, 162, 180, 180, 191, 227, 227, 263, 300, 305, 316, 336, 354, 356, 356, 365, 396, 399, 412, 451, 456, 756, 788, 799, 815, 837, 840, 846, 854], "ζ = 1/2*": [20, 33, 33, 43, 46, 47, 50, 75, 77, 91, 123, 133, 146, 162, 170, 172, 186, 198, 223, 226, 250, 255, 285, 288, 331, 347, 354, 370, 371, 391, 407, 424, 458, 459, 761, 776, 797, 816, 824, 838, 842, 875], "ζ = 1": [-66, 11, 41, 41, 42, 47, 51, 66, 79, 88, 89, 113, 155, 160, 167, 174, 192, 195, 207, 213, 248, 252, 271, 300, 320, 334, 358, 373, 376, 389, 408, 436, 461, 476, 747, 757, 807, 816, 820, 836, 846, 890]}, "(0, 0, ζ)": {"ζ = 0": [-21, 0, 0, 0, 43, 43, 47, 59, 67, 74, 84, 93, 121, 147, 175, 180, 180, 191, 227, 232, 249, 263, 313, 316, 328, 336, 355, 356, 365, 382, 399, 413, 456, 497, 744, 756, 790, 799, 840, 846, 854, 880], "ζ = 1/4*": [-36, 18, 20, 41, 46, 50, 54, 64, 68, 77, 88, 103, 116, 141, 156, 182, 186, 197, 218, 226, 255, 260, 313, 315, 329, 335, 345, 365, 369, 382, 400, 411, 459, 497, 744, 756, 788, 800, 838, 847, 860, 877], "ζ = 1/2": [-44, 28, 28, 38, 45, 57, 66, 73, 75, 76, 107, 113, 117, 130, 132, 179, 194, 208, 209, 215, 258, 260, 314, 315, 329, 333, 342, 365, 376, 382, 399, 410, 462, 496, 744, 756, 786, 801, 837, 847, 869, 871]}}, "density_of_states": {"bin_width_cm-1": 50, "percent_of_modes": [11, 13, 8, 10, 8, 6, 7, 10, 5, 4, 0, 0, 0, 0, 1, 6, 10, 3], "percent_imaginary": 1.2}, "mean_frequency_cm-1": null, "zero_point_energy_meV_per_atom": null, "vibrational_entropy_J_per_K_mol_atoms": null, "isochoric_heat_capacity_J_per_K_mol_atoms": null}, "ground_state": {"method": "r²SCAN", "program": "our DFT code", "energy_above_hull_meV_per_atom": 17, "magnetic_order": "none"}, "notes_on_the_results": {"notes": ["There are imaginary modes at 3 of the 6 wavevectors that were calculated. The lowest calculated mode is 66i cm⁻¹ at the zone-boundary point q = (1, 0, 0). It has 94% of its kinetic energy on O. O moves furthest. So the crystal would distort at 0 K, unless zero-point motion prevents it. Heat can make such a structure stable, which harmonic phonons can't show.", "The sums over the modes don't count as values, since they need every mode to be real. With every imaginary mode, which is 1.2% of all, taken as a real one of the same size, the sums over the zone give a mean frequency of 327 cm⁻¹, a zero-point energy of 60.8 meV per atom, and at 298 K an entropy of 27.6 and a heat capacity of 19.5 J/(K·mol of atoms). The lowest gap in the spectrum runs from 497 to 744 cm⁻¹."]}, "run_times": {"this_property": ["Our DFT code, r²SCAN single point (14 atoms, 144 k-points): 19 s on 4 vCPUs (AMD EPYC).", "Our DFT code, r²SCAN single point, 117 runs: from 7 s (14 atoms, 144 k-points) to 29 s (28 atoms, 72 k-points) on 16 vCPUs (AMD EPYC), summing to 40 min.", "Our DFT code, r²SCAN DFPT permittivity and Born charges with their ground state (14 atoms, 75 k-points, further k-points of its own for the field's response): 47 s on 16 vCPUs (AMD EPYC).", "phonopy, phonon spectrum and thermal properties from given force constants (14 atoms): 4 s on 4 vCPUs (AMD EPYC).", "phonopy, phonon density of states from given force constants (14 atoms): 2 s on 4 vCPUs (AMD EPYC).", "phonopy, phonon dispersion from given force constants (14 atoms): 1 s on 4 vCPUs (AMD EPYC).", "Together these used 11 vCPU-hours."]}}